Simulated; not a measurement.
{"formula": "Cs2CuScBr6", "space_group": "Fm-3m", "property": "relaxed structure and formation energy", "method": {"name": "r²SCAN+rVV10", "program": "dft"}, "notes": ["A learned potential took the relaxation's first steps, and DFT finished it. No distortion of lower symmetry was looked for, except any that an order of spins or orbitals brings, so the crystal may be unstable against one.", "The hull is built from a list of measured and predicted phases of these elements, in the same method. Most of those were relaxed by a learned potential and then loosely by DFT, which in a few left the potential's cell as it was.", "In our tests the cohesive energies of 22 transition metals missed by 0.4 eV per atom on average, and a compound carries its elements' errors in proportion.", "The formation energy is relative to bcc Cs, fcc Cu, hcp Sc (ferromagnetic in r²SCAN+rVV10, unlike the real metal; the moments lower that metal by about 40 meV per Sc atom) and solid Br₂.", "Our list of phases has no other structure of this formula, so none was compared.", "r²SCAN binds monovalent Cu in halides too weakly against divalent Cu and the metal, by 0.3 to 0.5 eV for each Cu atom in our tests against measurement. So it makes the real CuCl, CuBr and CuI unstable, and halides with less Cu too stable.", "r²SCAN+rVV10 puts Cu's and Ag's filled d levels too high, so such a compound's gap is typically 1 to 2 eV too narrow, and can close."], "values": {"formation_energy_eV_per_atom": -1.705, "energy_above_hull_meV_per_atom": 32, "cohesive_energy_eV_per_atom": 3.58, "band_gap_eV": 2.04, "gap_is_direct": false, "least_direct_gap_eV": 2.08, "density_g_per_cm3": 4.7, "volume_Å3_per_atom": 30.14, "magnetic_order": "none", "dimensions_of_bonding": 3, "is_polar": false, "nearest_neighbours_Å": {"Sc–Br": 2.66, "Cu–Br": 2.67, "Cs–Br": 3.76}, "neighbours": {"Cs": "12 Br at 3.76 Å [CsBr₁₂ cuboctahedron]", "Cu": "6 Br at 2.67 Å [CuBr₆ octahedron]", "Sc": "6 Br at 2.66 Å [ScBr₆ octahedron]", "Br": "1 Sc at 2.66 Å, 1 Cu at 2.67 Å (Sc–Br–Cu 180°) and 4 Cs at 3.76 Å"}, "lowest_mixture_of_other_formulas": [{"formula": "Cs3Sc2Br9", "space_group": "P6_3/mmc", "share_of_atoms": 0.7, "formation_energy_eV_per_atom": -2.08, "structure_is_from": "the Materials Project"}, {"formula": "CsCu2Br4", "space_group": "I4/m", "share_of_atoms": 0.2, "formation_energy_eV_per_atom": -0.904, "structure_is_from": "Alexandria"}, {"formula": "Cs3Cu2Br5", "space_group": "Pnma", "share_of_atoms": 0.071, "formation_energy_eV_per_atom": -1.389, "structure_is_from": "the Materials Project"}, {"formula": "Cu", "share_of_atoms": 0.029}], "energy_above_that_mixture_meV_per_atom": 32}, "structure": {"cell": {"a": 10.643}, "sites": [["Cs", "8c", 0.25, 0.25, 0.25], ["Cu", "4a", 0, 0, 0], ["Sc", "4b", 0.5, 0.5, 0.5], ["Br", "24e", 0.2504, 0, 0]], "relaxed_in": "r²SCAN+rVV10", "before_relaxation": {"source": "a calculated one from the Open Quantum Materials Database", "space_group": "Fm-3m", "cell": {"a": 10.838}, "sites": [["Cs", "8c", 0.25, 0.25, 0.25], ["Cu", "4a", 0, 0, 0], ["Sc", "4b", 0.5, 0.5, 0.5], ["Br", "24e", 0.252, 0, 0]]}}, "notes_on_the_results": {"notes": ["Through its 6 Br, Cu shares corners with 6 Sc. Through its 6 Br, Sc shares corners with 6 Cu. That count leaves out Cs.", "No moments survive from a start with parallel spins.", "The band gap is indirect, from L to X. The least direct gap lies at L."], "on_the_method": {"known_error": "On compounds with a large volume per atom in our tests, it missed measured formation enthalpies by 0.06 eV per atom and volumes by 1.7% on average. Its competing phases and elements may have used any of our builds. Put on one zero, their energies agreed within 0.13 meV per atom in nine of ten, but about one magnetic run in fifty ended in another state."}}, "run_times": {"relaxation_and_ground_state": ["The learned potential PET-MAD, first guess at the structure, which DFT may not use (10 atoms): 11 s on 4 vCPUs (Intel Xeon).", "r²SCAN+rVV10 single point, 2 runs (10 atoms): 9 s (5×5×5 k-mesh) and 10 s (3×3×3 k-mesh, spin-polarised) on 4 vCPUs (Intel Xeon).", "r²SCAN+rVV10 relaxation (10 atoms, 3×3×3 k-mesh, 5 steps): 17 s on 4 vCPUs (Intel Xeon).", "r²SCAN+rVV10 single point with band energies, 2 runs (10 atoms, 3×3×3 k-mesh): 11 s (bands at 9 k-points) and 14 s (bands at 22 k-points) on 4 vCPUs (Intel Xeon).", "Together these used 4.8 vCPU-minutes."]}}